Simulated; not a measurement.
{"formula": "C8H10N14O4", "space_group": "P-1", "property": "spin–orbit splittings at the band edges", "method": {"name": "r²SCAN with spin–orbit coupling", "program": "dft", "known_error": "In our tests on 11 semiconductors with no atom heavier than tellurium, r²SCAN's split-off energies were typically 5% under the measured ones (in Carrier and Wei, arXiv:cond-mat/0403409), while its gaps are usually too narrow, and its spin splittings have had only one test against measurement (Sakano et al., arXiv:1205.3005)."}, "notes": ["The bands, and so the gap, were made self-consistent with spin–orbit coupling, with no atom moved.", "The crystal has an inversion, which with time reversal keeps every level twofold, so no band's spins are split.", "Coordinates of k are in the reciprocal axes of the conventional cell.", "The remaining notes are on the crystal's structure and ground state.", "In a crystal of molecules, the gap in r²SCAN+rVV10 was typically 35 to 45% narrower than by G₀W₀ in our tests."], "values": {"r²SCAN_gap_without_the_coupling_eV": 2.1, "r²SCAN_gap_with_the_coupling_eV": 2.1, "valence_top_at": "zone-boundary point k = (0, 0.5, 0.5)", "conduction_bottom_at": "zone-boundary point k = (0.5, 0, 0)", "valence_spin_splitting_meV": 0, "valence_spin_splitting_coefficient_α_eV_Å": 0, "conduction_spin_splitting_meV": 0, "conduction_spin_splitting_coefficient_α_eV_Å": 0}, "structure": {"cell": {"a": 5.385, "b": 6.508, "c": 10.47, "alpha": 83.05, "beta": 77.88, "gamma": 72.41}, "sites": [["C", "2i", 0.0295, 0.2342, 0.0168], ["C", "2i", 0.0418, 0.9385, 0.5548], ["C", "2i", 0.3099, 0.8347, 0.5096], ["C", "2i", 0.3973, 0.2902, 0.9108], ["H", "2i", 0.0337, 0.5186, 0.2328], ["H", "2i", 0.1716, 0.7787, 0.9615], ["H", "2i", 0.1763, 0.1008, 0.2463], ["H", "2i", 0.1973, 0.2678, 0.7068], ["H", "2i", 0.456, 0.6725, 0.1684], ["O", "2i", 0.2776, 0.3877, 0.4747], ["O", "2i", 0.4092, 0.6563, 0.6983], ["N", "2i", 0.0442, 0.3188, 0.7824], ["N", "2i", 0.1541, 0.284, 0.8961], ["N", "2i", 0.1676, 0.0291, 0.345], ["N", "2i", 0.1879, 0.212, 0.1005], ["N", "2i", 0.3819, 0.8917, 0.3833], ["N", "2i", 0.4223, 0.2454, 0.0334], ["N", "2i", 0.4934, 0.6917, 0.5813]], "relaxed_in": "r²SCAN+rVV10", "starting_structure": "a measured one from the Crystallography Open Database"}, "ground_state": {"method": "r²SCAN+rVV10", "program": "dft", "energy_above_hull_meV_per_atom": 472, "magnetic_order": "none"}, "notes_on_the_results": {"notes": ["Without the coupling, neither edge is a threefold level that lies clear of the other bands, so no split-off energy is given."]}, "run_times": {"this_property": ["r²SCAN single point, 2 runs (36 atoms): 6 s (32 k-points) and 15 s (126 k-points) on 16 vCPUs (AMD EPYC).", "r²SCAN single point with band energies, 3 runs (36 atoms, 32 k-points): from 6 s (bands at 15 k-points) to 12 s (bands at 53 k-points) on 16 vCPUs (AMD EPYC), summing to 30 s.", "r²SCAN+SOC single point with band energies (36 atoms, 32 k-points, with a search for the band edges over many further k-points): 22 s on 16 vCPUs (AMD EPYC).", "Together these used 19 vCPU-minutes."]}}